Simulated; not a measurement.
{"formula": "TmNi4As2", "space_group": "P4_2/mnm", "property": "orbital make-up of the electronic states", "method": {"name": "r²SCAN, with Löwdin's projections of the states", "program": "our DFT code", "known_error": "In our tests on 61 crystals, our DFT code and VASP agreed within 0.05 eV on a centre and 1 point on a share nine times in ten, but another choice of orbitals often changes a share by 10 to 60% of itself, and typically moves a centre by 0.1 eV, or by 0.3 for an early metal's d and 0.7 for a metal's p."}, "notes": ["Our DFT code projects the states on free atoms' orbitals, made orthogonal by Löwdin's method, and our own script averages over energy, so counts and shares are approximate.", "A shell's centre is the mean energy of the middle 80% of its filled states, over all its element's atoms, and its marks are the means around their 10% and 90% points. Its count includes its share of the bonds, so a formally empty shell has one too.", "Energies are from the Fermi level, and states are counted down to −12 eV, or −17 for Tm 5d, As 4s and As 4p. A shell may have gaps between its marks, so its centre is a mean and needn't be a level. Weight in a distant band can pull a mark far out, and the centre too.", "Densities of states are of both spins, and are converged to about 5%, except beside narrow peaks and in dips. Those at the Fermi level are averaged over about 0.1 eV, so beside a steep edge they take in its tail.", "The rest of the states lies in shells that aren't named, such as most elements' outer s, or in no orbital, as between the atoms. Most metals' empty p shells aren't projected on, so their neighbours' counts and shares take in part of that weight.", "The d shell of Tm is wide enough to take in part of the neighbours' states, so its weight in the filled states and at the Fermi level can be too high.", "The remaining notes are on the crystal's structure and ground state.", "Tm is calculated as trivalent, with its 4f electrons held in the core, so their moment and levels are left out. Its PAW file is pslibrary's, regenerated with an added f projector that was set by agreement with VASP."], "structure": {"cell": {"a": 7.155, "c": 3.723}, "sites": [["Tm", "2a", 0, 0, 0], ["Ni", "8i", 0.1546, 0.588, 0], ["As", "4f", 0.2821, 0.2821, 0]], "relaxed_in": "r²SCAN", "starting_structure": "a calculated one from the Materials Project"}, "values": {"filled_shells": {"Tm 5d": {"electrons_per_atom": 2.4, "centre_eV": null, "lower_mark_eV": null, "upper_mark_eV": -0.7}, "Ni 3d": {"electrons_per_atom": 8.9, "centre_eV": -2.02, "lower_mark_eV": -3.9, "upper_mark_eV": -0.7}, "As 4s": {"electrons_per_atom": 1.5, "centre_eV": -12.61, "lower_mark_eV": -13.3, "upper_mark_eV": -8.6}, "As 4p": {"electrons_per_atom": 3.8, "centre_eV": -4.92, "lower_mark_eV": -6.9, "upper_mark_eV": -1.7}}, "states_at_the_fermi_level_per_eV_per_atom": 0.67, "mean_states_per_eV_per_atom_in_ranges_from_the_fermi_level": {"−1.5 to 0 eV": 1.29, "−0.3 to 0 eV": 0.62, "0 to 0.3 eV": 0.75, "0 to 1.5 eV": 0.41}, "shares_at_the_fermi_level_percent": {"Ni 3d": 70, "As 4p": 15, "Tm 5d": 10, "As 4s": 1, "the rest": 4}, "states_at_the_fermi_level_per_eV_per_atom_of_its_element": {"Tm 5d": 0.47, "Ni 3d": 0.81, "As 4s": 0.02, "As 4p": 0.35}}, "ground_state": {"method": "r²SCAN", "program": "our DFT code", "energy_above_hull_meV_per_atom": 0, "magnetic_order_without_4f_moments": "none"}, "notes_on_the_results": {"notes": ["Part of Tm 5d lies far down, among the s bands, which pull its lower mark down to −10.3 eV, and can pull its centre too, which comes out at −3.59 eV, so neither is given as a value.", "Within 1.5 eV of the Fermi level the density of states, per eV and atom and averaged over about 0.1 eV, is highest (2.00) at −1.15 eV. Within 1.5 eV of the Fermi level it is lowest (0.20) at +0.75 eV."]}, "run_times": {"this_property": ["Our DFT code, r²SCAN single point with density of states (14 atoms, 250 k-points, 1,458-point k-mesh for the density of states): 28 s on 16 vCPUs (AMD EPYC)."]}}